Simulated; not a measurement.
{"formula": "LaMgIrO6", "space_group": "P312", "property": "Mössbauer parameters", "of": {"nucleus": "193Ir"}, "method": {"name": "r²SCAN", "program": "dft", "known_error": "These runs use the DFT code's usual PAW data, as the ground state did."}, "notes": ["The hyperfine field rests on the calculated magnetic order, leaves out its orbital and dipolar parts, which can be as large, and isn't given as a value. It has hardly been tested at this nucleus, and may be several times off.", "Spin–orbit coupling is left out, which can move the gradients at and beside Ir. In our tests it moved some heavy elements' by next to nothing, and Bi's in Bi₂Se₃ by over half.", "The gradients are those of the magnetic state, whose order, uneven filling of the orbitals or slight distortion can give a site a gradient or an asymmetry that the structure's symmetry forbids.", "The gradient at Ir depends on how its open d shell is filled, which spin–orbit coupling, left out here, can change. In our tests on four salts of Fe with nearly degenerate d orbitals, the splittings were mostly 1.6 to 3 times too large.", "The remaining notes are on the crystal's structure and ground state.", "Without a U, r²SCAN can turn an insulating oxide or halide with moments into a metal.", "The magnetic orders were compared without spin–orbit coupling, which is strong on Ir, and can change which is lowest.", "r²SCAN can give a metal moments that are too large, or that the real one lacks, and can choose the wrong order."], "caution": "The crystal's structure or ground state is in some doubt; see the notes after the results.", "values": {"sites": {"Ir": {"isomer_shift_mm_per_s": 1.63, "quadrupole_splitting_mm_per_s": 0.57, "Vzz_1e21_V_per_m2": 3.67, "asymmetry": 0, "Vzz_axis": "along c", "contact_hyperfine_field_T": null}}}, "structure": {"cell": {"a": 5.208, "c": 5.134}, "sites": [["La", "1a", 0, 0, 0], ["Mg", "1d", "1/3", "2/3", 0.5], ["Ir", "1f", "2/3", "1/3", 0.5], ["O", "6l", 0.3792, 0.0237, 0.7096]], "relaxed_in": "r²SCAN", "starting_structure": "a calculated one from the Alexandria database"}, "ground_state": {"method": "r²SCAN", "program": "dft", "energy_above_hull_meV_per_atom": 76, "magnetic_order": "ferromagnetic"}, "notes_on_the_results": {"notes": ["The parameters are for atoms at rest. Velocities are for the γ ray of 73 keV. The splitting has the sign of eQVzz, for the ground level's tabulated quadrupole moment Q of +751 mb (Stone, IAEA, INDC(NDS)-0833, 2021).", "At Ir the calculation gives a contact hyperfine field of −66.1 T, counted as positive along the crystal's net spin moment.", "By Löwdin's projections in the DFT code, Ir's d orbitals hold 6.43 electrons, and dxy + dx²−y² − (dxz + dyz)/2 − dz² is +0.02, with z along the axis of Vzz. These counts move charge from anions to cations, so they compare only between sites with like neighbours, and to about 0.03 electron. A positive imbalance makes Vzz more positive, but uneven p orbitals, which aren't counted, often outweigh it.", "The isomer shift is against Ir metal, from the density at the nucleus by a straight line that is fitted to the measured shifts of 7 sites. So few sites make the known error itself unsure, and five of them are complex ions, which we calculated in salts of our own choice.", "The remaining notes are on the crystal's structure and ground state.", "The Ir ions lie on a symmetry axis and, by a rough count from the net moment, may have their d level partly filled. Uniform strains that split it led to no clearly lower state, but no run started from a Jahn–Teller distortion that alternates from ion to ion. So r²SCAN could have missed a gap that needs such a distortion, or an order of the orbitals or charges."]}, "run_times": {"this_property": ["r²SCAN single point with electric field gradients (9 atoms, 16×16×16 k-mesh, spin-polarised): 2.0 min on 16 vCPUs (Intel Xeon).", "r²SCAN single point with electric field gradients on a coarser k-mesh as a check (9 atoms, 1,872 k-points, spin-polarised): 89 s on 4 vCPUs (Intel Xeon).", "r²SCAN single point (9 atoms, 1,536 k-points, spin-polarised): 46 s on 16 vCPUs (AMD EPYC).", "Together these used 50 vCPU-minutes."]}}